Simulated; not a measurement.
{"formula": "ScRuCu2", "space_group": "P4/mmm", "property": "magnetic moments under pressure", "method": {"name": "r²SCAN, from cells of slightly less and more volume with the shape and atoms relaxed, at 0 K", "program": "dft", "known_error": "In our tests of r²SCAN on three strongly magnetic metals, the net moment's fall with pressure was within 12% of the measured one in two of them, but three times too small in YFe₂, and in 29 crystals whose d ln m/d ln V was 1 or more, another meta-GGA found no magnetic order in half, and typically differed by a factor of two in the rest."}, "notes": ["The remaining notes are on the crystal's structure and ground state.", "r²SCAN can give a metal moments that are too large, or that the real one lacks, and can choose the wrong order."], "caution": "The crystal's structure or ground state is in some doubt; see the notes after the results.", "values": {"log_moment_slope_with_log_volume": 4.16, "hydrostatic_bulk_modulus_GPa": 149}, "structure": {"cell": {"a": 3.754, "c": 3.966}, "sites": [["Sc", "1a", 0, 0, 0], ["Ru", "1c", 0.5, 0.5, 0], ["Cu", "2e", 0, 0.5, 0.5]], "relaxed_in": "r²SCAN", "starting_structure": "a calculated one from the Alexandria database"}, "ground_state": {"method": "r²SCAN", "program": "dft", "energy_above_hull_meV_per_atom": 89, "magnetic_order": "ferromagnetic"}, "notes_on_the_results": {"notes": ["With 2% less and more volume (steps of 0.02 in ln V), and the shape and atoms relaxed, in the same magnetic order, the pressure changes by +3.12 and −2.84 GPa, which is a bulk modulus of 149 GPa. Each 1% of volume changes a by 0.34% and c by 0.32%.", "The integral of the spin density's size, which is 0.16 μB per atom, changes by −8.28% when squeezed and by +8.37% when stretched, so d ln m/d ln V is 4.16. The net moment changes by −0.033 and +0.031 μB per formula unit.", "The remaining notes are on the crystal's structure and ground state.", "The ground state leaves out spin–orbit coupling, which is strong on Ru, and can change or remove the moments, and with them the order and any gap."]}, "run_times": {"this_property": ["r²SCAN relaxation in a fixed cell, 5 runs (4 atoms, 3,718 k-points, spin-polarised, 1 step): 17 to 22 s each on 16 vCPUs (Intel Xeon), summing to 97 s."]}}